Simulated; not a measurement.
{"formula": "Ag2In2SeS3", "space_group": "C2", "property": "core-level binding energy in X-ray photoemission", "of": {"line": "Se 3d5/2"}, "method": {"name": "HSE06 without the valence electrons' spin–orbit coupling, with a core electron taken out of one atom in a supercell of 48 atoms, and the valence electrons relaxed (ΔSCF)", "program": "dft", "known_error": "In our tests without moments, this calculation in HSE06 put 15 measured lines of elements past Ti too low by 0.4 to 2.8 eV, so only differences between one element's crystals should be set against measurements."}, "notes": ["The hole leaves the supercell charged. The DFT code adds 0.28 eV for its periodic images, with the electrons' permittivity of 6.9 to 7.1 that it gives in r²SCAN.", "Counted from the valence band's top, an energy tells as much of that top as of the atom's charge, and a spectrum that is counted from the Fermi level would lie higher.", "The energies are the calculation's own, with no measured line to set their scale. In the supercell, the DFT code's search for a lower state of the electrons was off. Satellites, vibrations and surfaces are left out.", "The remaining notes are on the crystal's structure and ground state.", "r²SCAN+rVV10 puts Cu's and Ag's filled d levels too high, so such a compound's gap is typically 0.6 to 1.1 eV too narrow, and can close."], "structure": {"cell": {"a": 12.827, "b": 5.879, "c": 5.974, "beta": 117.4}, "sites": [["Ag", "4c", 0.1346, 0, 0.8647], ["In", "4c", 0.1251, 0.4866, 0.377], ["Se", "2a", 0, 0.7459, 0], ["S", "2b", 0, 0.2502, 0.5], ["S", "4c", 0.2479, 0.2338, 0.2631]], "relaxed_in": "r²SCAN+rVV10", "starting_structure": "a calculated one from the Open Quantum Materials Database"}, "values": {"binding_energy_from_the_valence_band_top_eV": 52.7, "counted_from": "the valence band's top"}, "ground_state": {"method": "r²SCAN+rVV10", "program": "dft", "energy_above_hull_meV_per_atom": 7, "magnetic_order": "none"}, "notes_on_the_results": {"notes": ["The same calculation in plain r²SCAN gives 54.10 eV. Part of that difference is the core's own, and alike in all of the element's crystals."]}, "run_times": {"this_property": ["HSE06 single point (8 atoms, 48 k-points): 22 s on 16 vCPUs (AMD EPYC).", "r²SCAN DFPT permittivity and Born charges with their ground state (8 atoms, 180 k-points, further k-points of its own for the field's response): 43 s on 16 vCPUs (AMD EPYC).", "pydefect, image-charge correction: 1 s on 4 vCPUs (AMD EPYC).", "HSE06 ΔSCF core-level binding energy from a ground state and a spin-polarised core-hole run (48 atoms, 9 k-points): 41 min on 32 vCPUs (AMD EPYC).", "r²SCAN+rVV10 single point (8 atoms, 54 k-points): 12 s on 4 vCPUs (AMD EPYC).", "r²SCAN single point (8 atoms, 54 k-points): 13 s on 4 vCPUs (AMD EPYC).", "r²SCAN ΔSCF core-level binding energy from a ground state and a spin-polarised core-hole run (48 atoms, 9 k-points): 1.7 min on 16 vCPUs (Intel Xeon).", "Together these used 23 vCPU-hours."]}}